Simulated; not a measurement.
{"material": "amorphous Mo₇₄Si₂₆", "nominal_atomic_percent": {"Mo": 74.0, "Si": 26.0}, "how_its_cells_were_made": "The learned potential PET-MAD-S 1.6 cooled 6 melts of about 100 atoms (starting temperature 2300 to 2700 K) at 25 to 29 K/ps, with its pressure corrected to DFT's, to 45% of their starting temperature, and then to 300 K in a few ps. VASP, in r²SCAN at one k-point, without spin, then relaxed each glass's atoms and volume at 0 K. So fast a quench leaves more disorder than a real glass has, and the composition may really crystallise or unmix.", "cell": "Number 1 of 6. One cell's values scatter about the glass's.", "atoms_in_the_cell": {"Mo": 74, "Si": 26}, "structure": {"method": "A learned potential's quench, relaxed in r²SCAN by VASP.", "cubic_cell_side_angstrom": 11.504, "positions_angstrom": {"Mo": [[10.11, 8.3, 1.51], [9.99, 2.87, 7.42], [9.4, 1.2, 2.98], [5.56, 6.77, 0.07], [3.98, 8.62, 9.89], [7.91, 6.29, 1.82], [11.09, 5.94, 7.64], [4.39, 9.12, 1.3], [2.51, 7.11, 11.23], [0.49, 4.36, 0.62], [4.94, 11.22, 3.4], [3.74, 8.12, 7.27], [11.43, 2.38, 10.24], [7.08, 8.78, 2.15], [2.07, 0.76, 8.53], [5.69, 10.82, 6.06], [0.55, 2.87, 3.37], [11.5, 10.95, 1.84], [1.52, 9.68, 9.21], [8.91, 0.9, 11.27], [4.1, 11.22, 10.61], [10.48, 0.37, 8.87], [7.97, 4.75, 7.68], [5.93, 3.89, 8.98], [1.44, 9.21, 0.66], [2.96, 7.33, 2.38], [6.11, 11.25, 1.06], [0.71, 1.36, 5.98], [3.11, 4.95, 1.11], [9.68, 0.19, 5.91], [6.05, 4.38, 2.14], [6.83, 6.62, 4.52], [9.47, 10.09, 3.58], [1.94, 2.1, 1.11], [4.8, 8.62, 4.33], [3.98, 5.8, 9.34], [1.03, 3.13, 7.95], [9.11, 7.39, 3.97], [2.3, 5.65, 6.74], [5.0, 1.2, 8.69], [6.53, 2.3, 11.03], [11.38, 7.29, 10.48], [0.37, 8.32, 3.54], [2.54, 10.26, 5.83], [9.34, 4.98, 5.58], [10.53, 8.8, 8.64], [2.46, 0.96, 3.69], [1.59, 4.87, 9.71], [4.16, 5.44, 4.15], [8.5, 3.93, 3.35], [1.51, 5.33, 3.59], [5.13, 2.22, 4.15], [9.06, 3.52, 0.74], [7.86, 2.2, 5.62], [5.64, 2.75, 6.68], [7.56, 5.16, 10.73], [7.08, 1.78, 2.32], [1.19, 0.25, 10.96], [2.77, 3.37, 5.49], [10.33, 4.66, 9.73], [10.53, 10.08, 10.88], [3.09, 2.73, 10.36], [8.34, 7.52, 6.83], [10.12, 9.01, 5.88], [8.4, 8.06, 11.05], [2.47, 9.79, 3.27], [10.44, 5.5, 2.78], [7.71, 1.1, 8.11], [5.02, 5.41, 6.73], [3.58, 1.05, 6.32], [4.56, 2.04, 1.43], [0.97, 8.25, 6.65], [6.3, 7.0, 8.98], [6.26, 9.74, 8.43]], "Si": [[0.67, 6.78, 1.47], [6.2, 9.17, 10.97], [2.61, 7.5, 4.92], [8.62, 2.87, 9.64], [8.98, 6.67, 9.1], [5.4, 6.86, 2.5], [5.05, 4.27, 11.3], [0.32, 4.13, 5.72], [3.05, 11.34, 1.4], [7.4, 0.11, 4.26], [3.54, 3.51, 7.95], [0.32, 10.65, 7.12], [1.79, 7.18, 8.75], [10.97, 1.93, 1.17], [10.17, 2.52, 4.91], [8.64, 10.25, 7.76], [6.51, 4.26, 4.91], [11.29, 6.55, 5.19], [7.37, 9.2, 4.76], [0.28, 10.91, 4.41], [3.86, 10.52, 8.04], [8.69, 10.49, 1.23], [9.83, 5.93, 0.32], [6.01, 8.01, 6.51], [6.83, 11.43, 10.15], [3.16, 3.38, 3.02]]}}, "density": {"method": "The volume that VASP's r²SCAN gave after the learned potential's quench.", "known_error": "Against 31 measured amorphous metals it was 3% high on average, and its root-mean-square error in a change was 9%.", "g_per_cm3": 8.54}, "resistivity": {"method": "Calculated by the Kubo–Greenwood formula, in r²SCAN without spin, by our plane-wave PAW DFT code, at 500 eV on a shifted 3×3×3 mesh. The formula's delta function is broadened to a half-width of 0.1 eV at 1/e of its height. The conductivity is averaged over the axes. The structure is VASP's relaxed one, with no thermal motion, so the temperature enters only by the Fermi function. Spin–orbit coupling, localisation beyond the cell, and a real sample's impurities, voids and surfaces are left out.", "known_error": "It narrowly missed our bar on 93 measured amorphous metals with under 40% of Mn, Fe and Co. It was about 10% low on average, and the root-mean-square error of the logarithm was 26% (32% among films), against 53% for one constant. By a split made afterwards, the 71 that are based on transition metals give 21% against 28%, with 83% of clearly different pairs in the right order, where our bar is 85%. All ten that measure over 300 µΩ cm came out at 0.4 to 0.7 of that. Only one of the 93 held nitrogen, and none was a boride or phosphide of an early transition metal.", "at_300_k_microohm_cm": 160.0, "at_other_broadenings_microohm_cm": {"0.05 eV": 165.0, "0.2 eV": 157.0, "0.4 eV": 146.0}, "notes_on_the_results": {"cautions": ["Among the checked alloys that were calculated at 100 to 200 µΩ cm, one constant did as well as this method (22%), so a small difference from another such alloy may not be real."]}}, "density_of_states": {"method": "Our sums over the same levels, in r²SCAN without spin, by our plane-wave PAW DFT code, each broadened by exp(−x²/s²) with s = 0.15 eV, and counting both spins.", "known_error": "It wasn't checked against measurements. A measured Sommerfeld coefficient is larger than the bare one, by the electrons' coupling to vibrations and spins.", "at_the_fermi_level_per_ev_and_atom": 0.62}, "run_times": ["r²SCAN ground state and Kubo–Greenwood sums in our DFT code (100 atoms): 188 s on 16 vCPUs (AMD EPYC)."]}